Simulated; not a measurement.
{"formula": "BeCdGe2P4", "space_group": "I-4", "property": "surface energy and band edges", "of": {"face": "(1 0 1)", "terminations": ["half a plane of Cd, with P at 0.57 Å beneath it as cut", "half a plane of Cd, with P at 0.68 Å beneath it as cut"]}, "method": {"name": "r²SCAN on a slab, with HSE06 for the band edges that are marked so", "program": "dft", "known_error": "We haven't tested such a face's values against measurement."}, "notes": ["The surface stress is rough: in our test on one face of a metal, it went from 0.8 to 1.9 N/m with the mesh and the thickness.", "The cut leaves half of one plane on each side, and a face that ends in a whole plane can have very different values.", "The cut breaks 6.1 Cd–P (2.50 Å), 3.1 Be–P (2.22 Å) and 3.1 Ge–P (2.36 Å) bonds per nm², for the two new faces together.", "The slab's two sides differ, so its energy and stress are their means, and any pair of numbers is in the order of the terminations.", "The slab is bare and stoichiometric. A learned potential (PET-OMat) chose its cut and starting positions, from which r²SCAN relaxed it, with its middle held. A reconstruction may have been missed.", "The remaining notes are on the crystal's structure and ground state.", "The gap in r²SCAN is typically 20 to 30% too narrow, by our tests."], "caution": "Some of these results are doubtful; see the notes after them.", "values": {"mean_surface_energy_J_per_m2": 0.99, "ionisation_energy_eV": null, "electron_affinity_eV": null, "mean_tensile_surface_stress_averaged_over_directions_N_per_m": 0.8, "outer_atoms_move_out_from_slab_middle_A": [{"Cd": -0.62}, {"Cd": -0.63}]}, "structure": {"cell": {"a": 5.444, "c": 10.735}, "sites": [["Be", "2a", 0, 0, 0], ["Cd", "2c", 0, 0.5, 0.25], ["Ge", "2b", 0, 0, 0.5], ["Ge", "2d", 0, 0.5, 0.75], ["P", "8g", 0.2247, 0.2538, 0.8854]], "relaxed_in": "r²SCAN", "starting_structure": "a calculated one from the Open Quantum Materials Database", "slab": {"atoms": 80, "thickness_A": 24.3, "surface_cell": {"a": 6.61, "b": 10.14, "gamma": 102.1}}}, "ground_state": {"method": "r²SCAN", "program": "dft", "energy_above_hull_meV_per_atom": 44, "magnetic_order": "none"}, "notes_on_the_results": {"notes": ["Once relaxed, the slab seems to have an electric field inside, which tilts its levels from one face to the other. So its levels are unreliable, and aren't given as values.", "Relaxing forms new P–P bonds of 2.20 Å.", "It moves P atoms by up to 1.2 Å, so the values are of a face that has rearranged, and may no longer end as it was cut.", "The slab has no gap, because its faces have states of their own or charge passes between them. Moments or a larger reconstruction could open a gap and lower the energy.", "Another cut of this face, which the learned potential puts about as low or lower, wasn't calculated to the end or failed a check."]}, "run_times": {"this_property": ["The learned potential PET-OMat, first guess at the structure, which DFT may not use (8 atoms): 13 s on 4 vCPUs (AMD EPYC).", "The learned potential PET-OMat, screening and relaxations of candidate slabs, 3 runs (at most 128 atoms): from 89 s (1 face) to 6.0 min (14 faces) on 16 vCPUs (AMD EPYC), summing to 9.8 min.", "r²SCAN relaxation in a fixed cell (32 atoms, 6 k-points, cell with vacuum, 5 steps): 48 s on 4 vCPUs (AMD EPYC 9R45).", "r²SCAN relaxation in a fixed cell (48 atoms, 6 k-points, cell with vacuum, 5 steps): 32 s on 16 vCPUs (AMD EPYC).", "r²SCAN relaxation in a fixed cell (48 atoms, 6 k-points, cell with vacuum, 8 steps): 8 s on one H100 GPU.", "r²SCAN single point, 6 runs: from 17 s (16 atoms, 40 k-points) to 85 s (48 atoms, 8 k-points, cell with vacuum) on 4 vCPUs, summing to 4.9 min.", "r²SCAN single point (48 atoms, 18 k-points, cell with vacuum): 4 s on one H100 GPU.", "r²SCAN single point with band energies, 2 runs: 11 s (8 atoms, 4×4×4 k-mesh, bands at 1 k-point) and 2.9 min (48 atoms, 8 k-points, bands at 18 k-points, cell with vacuum) on 4 vCPUs.", "HSE06 single point with band energies (8 atoms, 5×5×5 k-mesh, bands at 4 k-points): 32 s on 16 vCPUs (AMD EPYC).", "r²SCAN single point with band energies (8 atoms, 5×5×5 k-mesh, bands at 1 k-point): 7 s on 4 vCPUs (AMD EPYC).", "r²SCAN single point with band energies, 2 runs (64 atoms, 18 k-points, bands at 22 k-points, cell with vacuum): 2.0 to 2.5 min each on 16 vCPUs (AMD EPYC).", "r²SCAN single point, 4 runs: from 9 s (8 atoms, 80 k-points) to 23 s (32 atoms, 6 k-points, cell with vacuum) on 4 vCPUs (AMD EPYC), summing to 57 s.", "r²SCAN single point, 18 runs: from 17 s (32 atoms, 16 k-points, cell with vacuum) to 4.5 min (80 atoms, 54 k-points, cell with vacuum) on 16 vCPUs (AMD EPYC), summing to 20 min.", "HSE06 single point, 4 runs (cell with vacuum): from 73 s (32 atoms, 6 k-points) to 3.4 min (48 atoms, 8 k-points) on 16 vCPUs (AMD EPYC), summing to 8.5 min.", "r²SCAN relaxation in a fixed cell, 6 runs (cell with vacuum): from 35 s (48 atoms, 6 k-points, 8 steps) to 4.0 min (80 atoms, 24 k-points, 8 steps) on 16 vCPUs (AMD EPYC), summing to 11 min.", "Together these used 15 vCPU-hours and 12 s of an H100.", "These runs were for 6 cuts of its faces together."]}}